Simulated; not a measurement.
{"formula": "CoP", "space_group": "Pnma", "property": "the elastic constants, and the bulk, shear and Young's moduli", "method": {"name": "small strains, starting from the crystal as relaxed in BEEF-vdW", "program": "VASP 6.6.1", "run_in": "BEEF-vdW", "as_run": ["VASP strained the relaxed crystal, in BEEF-vdW."], "in_general": "The cell is strained slightly along each independent direction, its atoms are relaxed, and the elastic constants are read from the stresses, in the ground state's own method and magnetic order. The moduli are Hill's means for a dense polycrystal at 0 K. They say how a perfect crystal gives at first, and nothing of when it yields or breaks. Our DFT code, VASP or ABINIT gives the forces and stresses, and our own scripts fit the constants to them. Outside our DFT code they also relax the atoms, and they correct VASP's stress for its cutoff."}, "notes": ["VASP strained the relaxed crystal, in BEEF-vdW."], "structure": {"cell": {"a": 5.085, "b": 3.268, "c": 5.557}, "sites": [["Co", "4c", 0.0003, 0.25, 0.1965], ["P", "4c", 0.191, 0.25, 0.5816]], "relaxed_in": "BEEF-vdW", "starting_structure": "a measured one from the Crystallography Open Database"}, "values": {"bulk_modulus_in_GPa": 185, "shear_modulus_in_GPa": 108, "Young's_modulus_in_GPa": 270}, "notes_on_the_results": {"notes": ["Elastic constants in GPa (atoms relaxed under strains of about 2%, x along a and y in the plane of a and b): C₁₁ = 335, C₁₂ = 125, C₁₃ = 110, C₂₂ = 287, C₂₃ = 132, C₃₃ = 313, C₄₄ = 111, C₅₅ = 130, C₆₆ = 114.", "A polycrystal, by Hill's mean: bulk modulus 185 GPa, shear modulus 108 GPa, Young's modulus 270 GPa, Poisson's ratio 0.26."]}, "run_times": {"this_calculation": ["The learned potential PET-OMat, finite-difference Hessian to precondition DFT's relaxation, 6 runs (8 atoms): 11 to 12 s each on 4 vCPUs (Intel Xeon), summing to 71 s.", "VASP, BEEF-vdW relaxation in a fixed cell for the elastic constants, 6 runs (8 atoms, 3,276 k-points, 3 steps): 21 to 26 min each on 16 vCPUs, summing to 2.4 h.", "Together these used 39 vCPU-hours."]}}